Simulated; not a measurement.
{"formula": "SrBi2O4", "space_group": "I4_1", "property": "infrared spectrum", "method": {"name": "r²SCAN, from the harmonic vibrations at Γ and the Born charges", "program": "dft", "known_error": "In our tests of r²SCAN on 200 measured infrared and Raman lines of 41 crystals, half of the frequencies were within 1.6% and nine in ten within 7%, soft ones worst, but no intensity was compared with a measurement."}, "notes": ["By symmetry, the optical modes are 10B, seen in Raman spectra alone; and 9A + 10E, seen in both Raman and infrared spectra.", "Only a few kinds of bond are examined in naming a mode's motion, so it may also stretch others.", "The lines are at their harmonic, transverse frequencies. Stability away from Γ wasn't calculated. Intensities are areas, averaged over directions and for a mole of the formula as it's written. A relative one has the largest as 100, and is null where symmetry forbids the line. Brackets give the direction of the field that is absorbed. Only the main shares of the kinetic energy are given.", "r²SCAN can greatly overstate the polar distortion of a salt of Pb or Bi, and the frequencies and the static permittivity may then be well off.", "The values leave out spin–orbit coupling.", "The remaining notes are on the crystal's structure and ground state.", "With spin–orbit coupling a gap in r²SCAN is usually too narrow, so it needn't be nearer the real one than the gap without."], "caution": "Some of these results are doubtful; see the notes after them.", "structure": {"cell": {"a": 6.901, "c": 11.013}, "sites": [["Sr", "4a", 0, 0, 0], ["Bi", "8b", 0.0454, 0.2527, 0.621], ["O", "8b", -0.0065, 0.295, 0.862], ["O", "8b", 0.142, 0.3278, 0.4376]], "relaxed_in": "r²SCAN", "starting_structure": "a calculated one from the Alexandria database"}, "values": {"infrared_active_lines": 19, "strongest_line_cm-1": 216, "its_intensity_km_per_mol": 825, "total_intensity_km_per_mol": 5279, "highest_polar_longitudinal_frequency_cm-1": 567, "lines": [{"frequency_cm-1": 54, "symmetry": "E (⊥ c)", "relative_intensity": 0, "raman_active": true, "kinetic_energy": "Bi 83%"}, {"frequency_cm-1": 57, "symmetry": "B", "relative_intensity": null, "raman_active": true, "kinetic_energy": "Bi 93%"}, {"frequency_cm-1": 71, "symmetry": "A (∥ c)", "relative_intensity": 0, "raman_active": true, "kinetic_energy": "Bi 72%, O 26%"}, {"frequency_cm-1": 82, "symmetry": "E (⊥ c)", "relative_intensity": 6, "raman_active": true, "kinetic_energy": "Sr 52%, Bi 39%"}, {"frequency_cm-1": 86, "symmetry": "B", "relative_intensity": null, "raman_active": true, "kinetic_energy": "Bi 82%"}, {"frequency_cm-1": 99, "symmetry": "B", "relative_intensity": null, "raman_active": true, "kinetic_energy": "Sr 47%, O 44%"}, {"frequency_cm-1": 101, "symmetry": "E (⊥ c)", "relative_intensity": 19, "raman_active": true, "kinetic_energy": "Sr 61%, Bi 22%, O 17%"}, {"frequency_cm-1": 104, "symmetry": "A (∥ c)", "relative_intensity": 0, "raman_active": true, "kinetic_energy": "Sr 48%, Bi 47%"}, {"frequency_cm-1": 131, "symmetry": "E (⊥ c)", "relative_intensity": 55, "raman_active": true, "kinetic_energy": "O 46%, Sr 33%, Bi 21%"}, {"frequency_cm-1": 144, "symmetry": "E (⊥ c)", "relative_intensity": 9, "raman_active": true, "kinetic_energy": "O 44%, Bi 39%, Sr 17%"}, {"frequency_cm-1": 155, "symmetry": "A (∥ c)", "relative_intensity": 11, "raman_active": true, "kinetic_energy": "Bi 63%, Sr 33%"}, {"frequency_cm-1": 166, "symmetry": "B", "relative_intensity": null, "raman_active": true, "kinetic_energy": "Bi 56%, Sr 28%, O 16%"}, {"frequency_cm-1": 172, "symmetry": "A (∥ c)", "relative_intensity": 4, "raman_active": true, "kinetic_energy": "O 76%, Bi 23%"}, {"frequency_cm-1": 190, "symmetry": "B", "relative_intensity": null, "raman_active": true, "kinetic_energy": "O 47%, Bi 36%, Sr 17%"}, {"frequency_cm-1": 203, "symmetry": "E (⊥ c)", "relative_intensity": 43, "raman_active": true, "kinetic_energy": "O 88%"}, {"frequency_cm-1": 216, "symmetry": "A (∥ c)", "relative_intensity": 100, "raman_active": true, "kinetic_energy": "O 89%"}, {"frequency_cm-1": 253, "symmetry": "B", "relative_intensity": null, "raman_active": true, "kinetic_energy": "O 83%, Bi 17%"}, {"frequency_cm-1": 296, "symmetry": "E (⊥ c)", "relative_intensity": 93, "raman_active": true, "kinetic_energy": "O 90%", "motion": "stretches Bi–O"}, {"frequency_cm-1": 360, "symmetry": "A (∥ c)", "relative_intensity": 67, "raman_active": true, "kinetic_energy": "O 97%", "motion": "stretches Bi–O"}, {"frequency_cm-1": 373, "symmetry": "E (⊥ c)", "relative_intensity": 54, "raman_active": true, "kinetic_energy": "O 97%", "motion": "stretches Bi–O"}, {"frequency_cm-1": 390, "symmetry": "B", "relative_intensity": null, "raman_active": true, "kinetic_energy": "O 100%", "motion": "stretches Bi–O"}, {"frequency_cm-1": 422, "symmetry": "A (∥ c)", "relative_intensity": 31, "raman_active": true, "kinetic_energy": "O 98%", "motion": "stretches Bi–O"}, {"frequency_cm-1": 430, "symmetry": "E (⊥ c)", "relative_intensity": 55, "raman_active": true, "kinetic_energy": "O 94%", "motion": "stretches Bi–O"}, {"frequency_cm-1": 430, "symmetry": "B", "relative_intensity": null, "raman_active": true, "kinetic_energy": "O 97%", "motion": "stretches Bi–O"}, {"frequency_cm-1": 457, "symmetry": "A (∥ c)", "relative_intensity": 24, "raman_active": true, "kinetic_energy": "O 97%", "motion": "stretches Bi–O"}, {"frequency_cm-1": 469, "symmetry": "B", "relative_intensity": null, "raman_active": true, "kinetic_energy": "O 98%", "motion": "stretches Bi–O"}, {"frequency_cm-1": 503, "symmetry": "A (∥ c)", "relative_intensity": 4, "raman_active": true, "kinetic_energy": "O 97%", "motion": "stretches Bi–O"}, {"frequency_cm-1": 523, "symmetry": "E (⊥ c)", "relative_intensity": 64, "raman_active": true, "kinetic_energy": "O 96%", "motion": "stretches Bi–O"}, {"frequency_cm-1": 526, "symmetry": "B", "relative_intensity": null, "raman_active": true, "kinetic_energy": "O 97%", "motion": "stretches Bi–O"}]}, "ground_state": {"method": "r²SCAN", "program": "dft", "energy_above_hull_meV_per_atom": 113, "magnetic_order": "none"}, "notes_on_the_results": {"notes": ["The second strongest line, at 296 cm⁻¹, is 93% as strong as the strongest, so a small error could make them change places.", "The Born charges, as means over directions and each element's atoms, are 2.66 for Sr, 3.46 for Bi and −2.39 for O. A line's dipole needn't follow from the mean Born charges, since their principal values run from 1.99 to 3.32 for Sr, from 2.27 to 4.77 for Bi and from −3.57 to −1.26 for O.", "The remaining notes are on the crystal's structure and ground state.", "The crystal's relaxation moved far from the starting structure.", "The crystal lies 113 meV per atom above another structure of this formula, one from the Materials Project in space group C2/m.", "Without spin–orbit coupling, a wide gap in r²SCAN of an oxide of Bi is typically within about 10% of the measured edge of absorption."]}, "run_times": {"this_property": ["r²SCAN DFPT Γ-point phonons, permittivity and Born charges with their ground state (14 atoms, 4×4×4 k-mesh, further k-points of its own for the field's response): 41 s on 16 vCPUs (AMD EPYC)."]}}